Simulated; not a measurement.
{"formula": "Zr3Fe4As4", "space_group": "Pm", "property": "magnetic ground state among collinear orders", "method": {"name": "r²SCAN", "program": "dft", "known_error": "On metals of V to Ni other than oxides and halides in our tests, it told rightly whether a magnet has a net moment or is an antiferromagnet in 82 of 96, made strong magnets' net moments 14% too large on average, and gave moments to 13 of 22 that have no magnetic order. Its competing phases and elements may have used any of our builds. Put on one zero, their energies agreed within 0.13 meV per atom in nine of ten, but about one magnetic run in fifty ended in another state."}, "notes": ["The moments are spins alone, and a site's is that within a sphere whose radius is about 0.4 of its atom's shortest bond.", "A label such as Zr1 counts that element's sites, in the structure's order.", "r²SCAN puts the magnetic metals Cr, Fe and Co too low in energy beside many of their compounds, so one that has been made can seem unstable, most of all where that element is among its competing phases.", "Plain r²SCAN's moments in the antiferromagnetic metals that we tested were about right where the measured ones are large, but 1 to 2 μB too high where those are about 2 μB or less. Plain r²SCAN also gives moments, small or large, to many metals that have no magnetic order."], "caution": "Some of these results are doubtful; see the notes after them.", "structure": {"cell": {"a": 6.549, "b": 3.722, "c": 7.633, "beta": 89.94}, "sites": [["Zr", "1a", 0, 0, 0], ["Zr", "1a", 0.4917, 0, 0.8404], ["Zr", "1b", 0.5833, 0.5, 0.4938], ["Fe", "1a", 0.4387, 0, 0.2258], ["Fe", "1a", 0.9173, 0, 0.6165], ["Fe", "1b", 0.1756, 0.5, 0.717], ["Fe", "1b", 0.6698, 0.5, 0.1235], ["As", "1a", 0.2749, 0, 0.5184], ["As", "1a", 0.8136, 0, 0.3076], ["As", "1b", 0.2941, 0.5, 0.0512], ["As", "1b", 0.7977, 0.5, 0.8076]], "relaxed_in": "r²SCAN", "starting_structure": "a calculated one from the Open Quantum Materials Database"}, "values": {"magnetic_order": "antiferromagnetic", "kind_of_order_is_decided_in_this_method": true, "net_moment_μB_per_formula_unit": 0.0, "site_moments_μB": {"Zr1": [0.14, -0.14], "Zr2": [0.17, -0.17], "Zr3": [0.04, -0.04], "Fe1": [2.61, -2.61], "Fe2": [2.61, -2.61], "Fe3": [2.67, -2.67], "Fe4": [2.6, -2.6]}, "list_of_orders": [{"order": "the ground state's order (spins opposed in none of the Fe1–Fe4 pairs at 2.48 Å, all of the Fe1–Fe2 pairs at 4.40 Å, none of the Fe3–Fe4 pairs at 4.48 Å and none at 4.53 Å)", "energy_meV_per_magnetic_atom": -25}, {"order": "spins opposed in none of the Fe1–Fe4 pairs at 2.48 Å, all of the Fe1–Fe2 pairs at 4.40 Å, all of the Fe3–Fe4 pairs at 4.48 Å and all at 4.53 Å", "energy_meV_per_magnetic_atom": -16.9}, {"order": "spins opposed in none of the Fe1–Fe4 pairs at 2.48 Å, none of the Fe1–Fe2 pairs at 4.40 Å, all of the Fe3–Fe4 pairs at 4.48 Å and none at 4.53 Å", "energy_meV_per_magnetic_atom": -5.4}, {"order": "parallel spins", "energy_meV_per_magnetic_atom": 0}, {"order": "spins opposed in all of the Fe1–Fe4 pairs at 2.48 Å, all of the Fe1–Fe2 pairs at 4.40 Å, none of the Fe3–Fe4 pairs at 4.48 Å and none at 4.53 Å", "energy_meV_per_magnetic_atom": 159}]}, "ground_state": {"method": "r²SCAN", "program": "dft", "energy_above_hull_meV_per_atom": 104}, "notes_on_the_results": {"notes": ["By their coarse meshes of k-points, the list's energies can be several meV off.", "Spins are parallel out to 3.72 Å, and opposed in all of the Fe1–Fe2 pairs at 4.33 Å and in none of the Fe3–Fe4 pairs at 4.49 Å.", "This is the lowest state found from 38 collinear starts. The list's distances and energies, per Fe, are from rougher runs with fewer k-points, on the structure relaxed from parallel spins. With the two compared states relaxed and with the full k-points, this state lies 33 meV per Fe below parallel spins. The list leaves out further states, from +0.9 up."]}}